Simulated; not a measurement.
{"formula": "Sr3Ni4Ir2As6", "space_group": "Immm", "property": "relaxed structure and formation energy", "method": {"name": "r²SCAN", "program": "dft", "known_error": "On compounds other than oxides and halides in our tests, it missed measured formation enthalpies by 0.06 eV per atom and volumes by 1.6% on average. Its competing phases and elements may have used any of our builds. Put on one zero, their energies agreed within 0.13 meV per atom in nine of ten, but about one magnetic run in fifty ended in another state."}, "notes": ["A learned potential took the relaxation's first steps, and DFT finished it. No distortion of lower symmetry was looked for, except any that an order of spins or orbitals brings, so the crystal may be unstable against one.", "The values with spin–orbit coupling rest on a further run, with no atom moved. All the others leave it out.", "The hull is built from a list of measured and predicted phases of these elements, in the same method. Most of those were relaxed by a learned potential and then loosely by DFT, which in a few left the potential's cell as it was.", "In our tests the cohesive energies of 22 transition metals missed by 0.4 eV per atom on average, and a compound carries its elements' errors in proportion.", "The states at the Fermi level are averaged over about 0.1 eV.", "A label such as Sr1 counts that element's sites, in the structure's order.", "Our list of phases has no other structure of this formula, so none was compared."], "values": {"formation_energy_eV_per_atom": -0.703, "energy_above_hull_meV_per_atom": 30, "cohesive_energy_eV_per_atom": 4.4, "band_gap_eV": 0.0, "states_at_fermi_level_per_eV_per_atom": 0.5, "unenhanced_sommerfeld_coefficient_mJ_per_K2_per_mol_of_atoms": 1.17, "density_g_per_cm3": 7.71, "volume_Å3_per_atom": 19.11, "magnetic_order": "none", "formation_energy_with_spin_orbit_eV_per_atom": -0.7, "band_gap_with_spin_orbit_eV": 0.0, "states_at_fermi_level_with_spin_orbit_per_eV_per_atom": 0.5, "dimensions_of_bonding": 3, "is_polar": false, "nearest_neighbours_Å": {"Ni–As": 2.29, "Ir–As": 2.43, "Sr–As": 3.25, "Sr–Ni": 3.31}, "neighbours": {"Sr1": "4 Ni at 3.31 Å, 4 Ir at 3.42 Å, 8 As at 3.49 Å and 4 Sr (2 at 4.11 and 2 at 4.12 Å) [distorted SrAs₈ cube; 2 more As at 4.03 Å]", "Sr2": "8 As (4 at 3.25 and 4 at 3.34 Å), 6 Ni at 3.52 Å, 2 Ir at 3.55 Å and 3 Sr (1 at 4.11 and 2 at 4.12 Å) [distorted SrAs₈ cube; 2 more As at 3.88 Å]", "Ni": "4 As (1 at 2.29, 2 at 2.33 and 1 at 2.41 Å), 2 Ir at 2.79 Å, 2 Ni at 3.23 Å and 1 Sr at 3.31 Å", "Ir": "4 As (2 at 2.43 and 2 at 2.48 Å), 4 Ni at 2.79 Å and 2 Sr at 3.42 Å [IrAs₄ tetrahedron, angles 103 to 130°]", "As1": "2 Ni at 2.29 Å, 2 Ir at 2.43 Å and 4 Sr at 3.34 Å", "As2": "3 Ni (2 at 2.33 and 1 at 2.41 Å), 1 Ir at 2.48 Å and 4 Sr (2 at 3.25 and 2 at 3.49 Å)"}, "lowest_mixture_of_other_formulas": [{"formula": "SrNi5As3", "space_group": "Cmcm", "share_of_atoms": 0.48, "formation_energy_eV_per_atom": -0.551, "structure_is_from": "the Materials Project"}, {"formula": "SrIr2As2", "space_group": "P3_221", "share_of_atoms": 0.289, "formation_energy_eV_per_atom": -0.725, "structure_is_by_analogy": true}, {"formula": "SrAs", "space_group": "P-62m", "share_of_atoms": 0.178, "formation_energy_eV_per_atom": -1.291, "structure_is_from": "the Materials Project"}, {"formula": "IrAs2", "space_group": "P2_1/c", "share_of_atoms": 0.053, "formation_energy_eV_per_atom": -0.555, "structure_is_from": "the Materials Project"}], "energy_above_that_mixture_meV_per_atom": 30}, "structure": {"cell": {"a": 4.119, "b": 11.144, "c": 12.488}, "sites": [["Sr", "2a", 0, 0, 0], ["Sr", "4i", 0, 0, 0.3292], ["Ni", "8l", 0, 0.2444, 0.1505], ["Ir", "4h", 0, 0.2546, 0.5], ["As", "4g", 0, 0.3618, 0], ["As", "8l", 0, 0.3477, 0.3198]], "relaxed_in": "r²SCAN", "before_relaxation": {"source": "a calculated one, made by putting other elements into a structure from the Materials Project or the Crystallography Open Database and relaxing it with the learned potential PET-OMat", "space_group": "Immm", "cell": {"a": 4.144, "b": 11.207, "c": 12.506}, "sites": [["Sr", "2a", 0, 0, 0], ["Sr", "4i", 0, 0, 0.3306], ["Ni", "8l", 0, 0.2421, 0.1517], ["Ir", "4h", 0, 0.2573, 0.5], ["As", "4g", 0, 0.3627, 0], ["As", "8l", 0, 0.3543, 0.3205]]}}, "notes_on_the_results": {"notes": ["Through its 8 As, Sr1 shares faces with 4 Sr, edges with 4 Sr, 4 Ni and 4 Ir, and corners with 16 Ni. Through its 8 As, Sr2 shares faces with 4 Sr, edges with 4 Sr, 6 Ni and 2 Ir, and corners with 8 Ni and 8 Ir. Through its 4 As, Ni shares edges with 4 Sr, 2 Ni and 2 Ir, and corners with 8 Sr, 3 Ni (Ni–As–Ni 110 to 124°) and 1 Ir. Through its 4 As, Ir shares edges with 4 Sr and 4 Ni, and corners with 8 Sr, 2 Ni and 2 Ir (Ir–As–Ir 116°).", "The formation energy is relative to fcc Sr (ferromagnetic in r²SCAN, unlike the real metal; the moments lower that metal by about 8 meV per Sr atom), ferromagnetic fcc Ni, fcc Ir and black As (not its usual form).", "No lower state came from starting with parallel or opposed spins."]}, "run_times": {"relaxation_and_ground_state": ["The learned potential PET-OMat, first guess at the structure, which DFT may not use (15 atoms): 7 s on 4 vCPUs (Intel Xeon).", "r²SCAN single point, 3 runs (15 atoms): from 11 s (135 k-points, light settings) to 25 s (40 k-points, spin-polarised) on 4 vCPUs, summing to 47 s.", "r²SCAN single point, 9 runs: from 8 s (15 atoms, 135 k-points, spin-polarised, light settings) to 26 s (30 atoms, 72 k-points, spin-polarised, light settings) on 16 vCPUs (AMD EPYC), summing to 2.5 min.", "r²SCAN relaxation (15 atoms, 135 k-points, 6 steps): 19 s on 16 vCPUs (AMD EPYC).", "r²SCAN single point with band energies (15 atoms, 160 k-points, bands at 135 k-points): 26 s on 16 vCPUs (AMD EPYC).", "r²SCAN single point with density of states (15 atoms, 81 k-points, 648-point k-mesh for the density of states): 12 s on 16 vCPUs (AMD EPYC).", "r²SCAN+SOC single point with density of states (15 atoms, 81 k-points, 648-point k-mesh for the density of states): 49 s on 16 vCPUs (AMD EPYC).", "Together these used 71 vCPU-minutes."]}}